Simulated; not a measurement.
{"formula": "Li2ZnGeSe4", "space_group": "Pc", "property": "phonon spectrum", "method": {"name": "harmonic phonons by finite displacements in r²SCAN", "program": "The DFT code for the forces and phonopy 4.13 for the dynamical matrices, with our own scripts for the force constants, their interpolation and the sums", "known_error": "In our tests of r²SCAN on insulators without moments, the highest optical frequency at Γ, without any longitudinal shift, was typically 1.3% from the measured one (91 crystals) and the entropy at 298 K 1.2% (62), with nine in ten within about 6 and 4%, but one soft polar mode was 30% too low. Those tests had phonopy's usual interpolation, and not this one, which hasn't been tested against measurement. It's least sure for the softest sound waves, which it can make too stiff or too soft, and so for the displacements, above all in layers, chains or molecules."}, "notes": ["The force constants are from frozen waves at 8 distinct wavevectors, on a superlattice that is at least 13 Å across.", "The LO–TO splitting is from Born charges and ε∞ found by perturbation theory with r²SCAN.", "The optical frequencies at Γ are without the shift of the longitudinal modes.", "The sums over the modes are given whether or not the crystal survives to each temperature, and leave out anharmonicity and thermal expansion.", "An instability between the calculated wavevectors could be missed, as could a weak one to a uniform strain.", "The Debye temperature is that of a Debye spectrum with the same mean frequency, and can lie far from the usual one, which rests on the sound waves.", "Wavevectors q are in the reciprocal axes of the conventional cell.", "The remaining notes are on the crystal's structure and ground state.", "The gap in r²SCAN is typically 20 to 30% too narrow, by our tests."], "structure": {"cell": {"a": 6.59, "b": 6.882, "c": 10.556, "beta": 128.42}, "sites": [["Li", "2a", 0, 0.1552, 0], ["Li", "2a", 0.2513, 0.3288, 0.7573], ["Zn", "2a", 0.7421, 0.3197, 0.2492], ["Ge", "2a", 0.4957, 0.1771, 0.5021], ["Se", "2a", 0.1334, 0.19, 0.4993], ["Se", "2a", 0.3834, 0.3235, 0.264], ["Se", "2a", 0.6177, 0.1479, 0.0073], ["Se", "2a", 0.8458, 0.3392, 0.7369]], "relaxed_in": "r²SCAN", "starting_structure": "a measured one from the Crystallography Open Database"}, "values": {"has_imaginary_modes": false, "highest_frequency_cm-1": 376, "optical_frequencies_at_gamma_cm-1": [50, 54, 55, 69, 71, 76, 78, 85, 86, 98, 101, 102, 108, 115, 118, 125, 131, 156, 164, 184, 194, 203, 203, 208, 210, 213, 219, 265, 271, 273, 274, 278, 278, 288, 295, 309, 310, 328, 332, 333, 338, 342, 346, 356, 361], "highest_longitudinal_frequency_at_gamma_cm-1": 376, "frequencies_at_zone_boundary_cm-1": {"q = (0, 0, 1/2)": [40, 40, 42, 42, 59, 59, 66, 66, 88, 88, 90, 90, 97, 97, 105, 105, 114, 114, 121, 121, 156, 156, 190, 190, 199, 199, 210, 210, 220, 220, 268, 268, 274, 274, 284, 284, 300, 300, 309, 309, 331, 331, 334, 334, 340, 340, 370, 370], "q = (0, 1/2, 0)": [40, 42, 44, 48, 53, 54, 65, 66, 73, 76, 85, 88, 95, 98, 101, 105, 106, 115, 124, 129, 159, 163, 191, 194, 197, 204, 210, 212, 215, 219, 268, 270, 273, 276, 276, 286, 290, 298, 310, 310, 330, 331, 338, 339, 351, 354, 362, 366], "q = (1/2, 0, 1/2)": [41, 41, 44, 44, 59, 59, 61, 61, 68, 68, 79, 79, 94, 94, 101, 101, 113, 113, 134, 134, 165, 165, 194, 194, 201, 201, 208, 208, 219, 219, 269, 269, 275, 275, 281, 281, 293, 293, 322, 322, 333, 333, 345, 345, 351, 351, 364, 364], "q = (0, 1/2, 1/2)": [44, 44, 48, 48, 61, 61, 71, 71, 85, 85, 88, 88, 95, 95, 103, 103, 110, 110, 121, 121, 155, 155, 193, 193, 200, 200, 208, 208, 220, 220, 269, 269, 273, 273, 284, 284, 297, 297, 308, 308, 330, 330, 337, 337, 346, 346, 368, 368], "q = (1/2, 0, 0)": [47, 49, 51, 51, 57, 57, 66, 68, 72, 73, 88, 91, 93, 94, 101, 102, 109, 114, 124, 129, 158, 160, 193, 194, 197, 201, 205, 213, 217, 222, 268, 268, 274, 276, 282, 284, 295, 300, 316, 320, 332, 336, 338, 340, 342, 353, 365, 372], "q = (1/2, 1/2, 0)": [50, 55, 58, 61, 62, 64, 66, 67, 70, 75, 80, 88, 90, 92, 99, 99, 111, 113, 120, 123, 163, 168, 184, 189, 199, 201, 204, 215, 217, 222, 269, 273, 275, 278, 282, 282, 293, 297, 317, 317, 336, 339, 340, 345, 345, 349, 368, 369], "q = (1/2, 1/2, 1/2)": [53, 53, 55, 55, 64, 64, 66, 66, 68, 68, 76, 76, 87, 87, 94, 94, 111, 111, 126, 126, 174, 174, 189, 189, 199, 199, 210, 210, 220, 220, 271, 271, 276, 276, 278, 278, 293, 293, 320, 320, 338, 338, 347, 347, 350, 350, 368, 368]}, "dispersion_cm-1": {"(ζ, 0, 0)": {"ζ = 0": [0, 0, 0, 50, 54, 55, 69, 71, 76, 78, 85, 86, 99, 101, 102, 108, 115, 118, 125, 131, 156, 164, 184, 194, 203, 203, 208, 210, 219, 219, 268, 273, 274, 278, 278, 279, 291, 295, 310, 317, 332, 333, 338, 340, 346, 348, 361, 364], "ζ = 1/4*": [31, 35, 52, 53, 56, 61, 64, 68, 69, 75, 81, 83, 93, 96, 104, 104, 109, 119, 128, 130, 159, 164, 186, 194, 199, 202, 207, 213, 217, 221, 268, 270, 275, 277, 281, 281, 293, 297, 314, 318, 333, 333, 338, 339, 344, 351, 364, 366], "ζ = 1/2": [47, 49, 51, 51, 57, 57, 66, 68, 72, 73, 88, 91, 93, 94, 101, 102, 109, 114, 124, 129, 158, 160, 193, 194, 197, 201, 205, 213, 217, 222, 268, 268, 274, 276, 282, 284, 295, 300, 316, 320, 332, 336, 338, 340, 342, 353, 365, 372]}, "(0, ζ, 0)": {"ζ = 0": [0, 0, 0, 50, 54, 55, 69, 71, 76, 79, 85, 86, 99, 101, 103, 108, 115, 119, 125, 131, 156, 164, 185, 194, 203, 208, 208, 212, 213, 219, 265, 271, 274, 274, 278, 285, 288, 295, 309, 311, 328, 332, 337, 342, 346, 356, 358, 364], "ζ = 1/4*": [23, 25, 44, 52, 54, 62, 66, 69, 71, 77, 77, 85, 94, 96, 105, 107, 112, 119, 127, 129, 158, 162, 187, 196, 201, 204, 210, 212, 215, 219, 267, 271, 274, 275, 277, 285, 290, 296, 309, 311, 329, 334, 335, 341, 348, 355, 360, 365], "ζ = 1/2": [40, 42, 44, 48, 53, 54, 65, 66, 73, 76, 85, 88, 95, 98, 101, 105, 106, 115, 124, 129, 159, 163, 191, 194, 197, 204, 210, 212, 215, 219, 268, 270, 273, 276, 276, 286, 290, 298, 310, 310, 330, 331, 338, 339, 351, 354, 362, 366]}, "(0, 0, ζ)": {"ζ = 0": [0, 0, 0, 50, 54, 55, 69, 71, 76, 78, 85, 86, 99, 101, 102, 108, 115, 118, 125, 131, 156, 164, 184, 195, 203, 203, 209, 210, 217, 219, 267, 271, 273, 278, 278, 282, 295, 304, 310, 310, 329, 333, 334, 338, 342, 346, 361, 376], "ζ = 1/4*": [22, 22, 34, 52, 53, 61, 66, 70, 75, 82, 88, 89, 98, 102, 102, 107, 114, 116, 123, 127, 155, 161, 186, 194, 201, 201, 209, 210, 219, 219, 267, 271, 272, 277, 280, 283, 297, 303, 309, 310, 329, 333, 334, 335, 340, 343, 364, 374], "ζ = 1/2": [40, 40, 42, 42, 59, 59, 66, 66, 88, 88, 90, 90, 97, 97, 105, 105, 114, 114, 121, 121, 156, 156, 190, 190, 199, 199, 210, 210, 220, 220, 268, 268, 274, 274, 284, 284, 300, 300, 309, 309, 331, 331, 334, 334, 340, 340, 370, 370]}}, "density_of_states": {"bin_width_cm-1": 20, "percent_of_modes": [0, 2, 9, 11, 9, 7, 4, 1, 3, 6, 9, 1, 0, 9, 7, 4, 7, 6, 4]}, "mean_frequency_cm-1": 192, "mean_frequency_by_element_cm-1": {"Li": 316, "Zn": 142, "Ge": 204, "Se": 140}, "debye_temperature_of_the_mean_frequency_K": 369, "widest_gap_cm-1": 43, "branch_groups": [{"branches": 20, "range_cm-1": [0, 135], "kinetic_energy_percent": {"Se": 71, "Zn": 15, "Ge": 11}}, {"branches": 2, "range_cm-1": [154, 174], "kinetic_energy_percent": {"Se": 91}}, {"branches": 8, "range_cm-1": [183, 222], "kinetic_energy_percent": {"Se": 63, "Zn": 36}}, {"branches": 18, "range_cm-1": [265, 376], "kinetic_energy_percent": {"Li": 62, "Ge": 20, "Se": 17}}], "zero_point_energy_meV_per_atom": 35.8, "vibrational_free_energy_meV_per_atom": {"50 K": 35, "100 K": 31, "200 K": 12, "298 K": -18, "600 K": -150, "1000 K": -383}, "vibrational_entropy_J_per_K_mol_atoms": {"50 K": 4.6, "100 K": 12.0, "200 K": 24.2, "298 K": 33.0, "600 K": 49.6, "1000 K": 62.1}, "isochoric_heat_capacity_J_per_K_mol_atoms": {"50 K": 7.5, "100 K": 14.2, "200 K": 20.7, "298 K": 22.8, "600 K": 24.4, "1000 K": 24.7}, "isochoric_specific_heat_at_298_K_J_per_g_K": 0.39, "mean_on_site_force_constant_N_per_m": {"Li": 42, "Zn": 96, "Ge": 220, "Se": 121}, "rms_displacement_along_one_axis_at_298_K_Å": {"Li": 0.156, "Zn": 0.125, "Ge": 0.103, "Se": 0.117}, "rms_displacement_along_one_axis_at_0_K_Å": {"Li": 0.094, "Zn": 0.05, "Ge": 0.042, "Se": 0.047}, "rms_displacement_by_axis_at_298_K_Å": {"Li": {"a": 0.157, "b": 0.157, "c": 0.155}, "Zn": {"a": 0.125, "b": 0.124, "c": 0.128}, "Ge": {"a": 0.101, "b": 0.101, "c": 0.104}, "Se": {"a": 0.114, "b": 0.121, "c": 0.115}}}, "ground_state": {"method": "r²SCAN", "program": "dft", "energy_above_hull_meV_per_atom": 0, "magnetic_order": "none"}, "notes_on_the_results": {"notes": ["For the interpolation, each force constant, apart from the dipoles' part, which is summed by Ewald's method, is shared among its pair's periodic images, with weights that fall as the seventh power of their distance, and the shares are then adjusted to meet Born and Huang's conditions of rotational invariance and zero stress. That leaves the modes at the superlattice's own wavevectors as they were calculated.", "The zone's boundary is listed only where a wave doubles the cell. The softest mode there has 64% of its kinetic energy on Se, 19% on Zn and 15% on Ge. Zn moves furthest.", "The dispersion's lines are in the reciprocal axes of the conventional cell, and run from Γ up to the wave that doubles the primitive cell. A point with * is interpolated, which is least sure for the lowest branches, and can make a real mode imaginary, or an imaginary one real. At ζ = 0 the longitudinal modes have their shift for that direction."]}, "run_times": {"this_property": ["r²SCAN single point (16 atoms, 64 k-points): 71 s on 4 vCPUs (Intel Xeon).", "r²SCAN single point, 216 runs: from 9 s (16 atoms, 64 k-points) to 1.8 min (32 atoms, 32 k-points) on 16 vCPUs, summing to 2.0 h.", "r²SCAN DFPT permittivity and Born charges with their ground state (16 atoms, 48 k-points, further k-points of its own for the field's response): 73 s on 16 vCPUs (Intel Xeon).", "phonopy, phonon spectrum and thermal properties from given force constants (16 atoms): 4 s on 4 vCPUs (AMD EPYC).", "phonopy, phonon spectrum and thermal properties from given force constants (16 atoms): 22 s on 1 vCPU (Intel Xeon).", "phonopy, phonon density of states from given force constants (16 atoms): 6 s on 1 vCPU (Intel Xeon).", "phonopy, phonon dispersion from given force constants (16 atoms): 1 s on 1 vCPU (Intel Xeon).", "Together these used 32 vCPU-hours."]}}